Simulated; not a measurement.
{"material": "Si₀.₄₃₇₅Ge₀.₅₆₂₅/Si₀.₅₉₃₇₅Ge₀.₄₀₆₂₅ on Si(001)", "family": "junctions of silicon, germanium and tin", "design": {"substrate": "Si", "face": "001", "first": "Si0.4375Ge0.5625", "second": "Si0.59375Ge0.40625"}, "junction": "Si₀.₄₃₇₅Ge₀.₅₆₂₅/Si₀.₅₉₃₇₅Ge₀.₄₀₆₂₅ on Si(001)", "substrate": "Si", "face": "001", "method": "VASP. Each layer is strained to the substrate's lattice and relaxed in r²SCAN+rVV10. Its band edges are HSE06's, plus the shift that spin–orbit coupling gives the valence edge in r²SCAN. A superlattice of the two, relaxed in r²SCAN, lines them up. An alloy's conduction edge is the centre of its lowest unfolded valley. Its valence edge comes from the centre of its cell's three top levels, split again by the standard three-band formula, with its parents' calculated splitting under this strain and the cell's own strength of spin–orbit coupling.", "check_against_measurements": {"summary": "Against 19 measured junctions on (001), the barrier for holes missed by 0.10 eV on average, which passed narrowly. Most were measured by only one laboratory each, 17 have pure silicon as one side, and only three differ in tin, by up to 10%. The four barriers for electrons all join silicon to alloys with at most 35% germanium, so those in germanium-rich or tin alloys are unchecked, as are junctions of germanium with its tin alloys, the (110) face and the gaps.", "properties": {"barrier for holes": {"bar": "met", "least_change_taken_as_resolved": "0.2 eV"}, "barrier for electrons": {"bar": "missed, with only four measured junctions against the six needed, though those were 0.05 eV off on average", "least_change_taken_as_resolved": "0.2 eV"}}}, "limits": "The atoms are at rest and the interfaces abrupt. Each layer is taken as coherent and uniform, whether or not it could be grown so. This method's gaps are mostly too small, by up to about 0.3 eV in cubic III–V compounds, 0.5 in cubic II–VI ones and 0.9 in ZnO, so it can close a narrow gap that is really open. Against the centre of the top levels in cells of 256 atoms, in r²SCAN without spin–orbit coupling, an alloy's valence edge was mostly within 0.04 eV, but up to 0.12 too low in alloys of very unlike anions, whose highest, partly localised level lay up to 0.18 above it. The small cell also mixes the valleys, so the conduction edge can lie 0.3 eV above the cell's lowest level, and is then uncertain by about 0.1.", "definition": "A barrier is the step in energy that a carrier meets in passing from the first layer into the second, as the mean of the superlattice's two interfaces. For electrons it is the second layer's conduction edge less the first's, and for holes the first layer's valence edge less the second's.", "barriers_eV": {"HSE06": {"electrons": -0.061, "holes": 0.146}, "HSE06 with spin–orbit coupling": {"electrons": -0.061, "holes": 0.158}}, "alignment_as_calculated": "of type II, with electrons in the second layer and holes in the first, whose edges lie 0.67 eV apart, though its smaller barrier is near enough to zero for the method's error to change the type", "first_layer": {"material": "Si0.4375Ge0.5625", "cell": "one special quasirandom structure of 32 atoms", "unstrained_a_by_Vegards_law_A": 5.555, "mean_strain_in_plane_percent": -2.21, "strain_along_growth_axis_percent": 1.36, "mean_tensile_stress_in_plane_GPa": -3.6, "mean_bond_lengths_A": {"Ge–Ge": 2.417, "Si–Ge": 2.376, "Si–Si": 2.338}, "band_gap_eV": {"HSE06": 0.798, "HSE06 with spin–orbit coupling": 0.733}, "HSE06_valleys_above_conduction_edge_eV": {"Δ": [0.0, 0.0, 0.31], "X": [0.14, 0.14, 0.43], "L": [0.56, 0.58, 0.57, 0.54], "Γ": [1.69]}, "splitting_of_top_two_valence_bands_from_its_parents_under_this_strain_eV": 0.1, "small_cells_own_highest_level_above_the_valence_edge_eV": 0.002, "structure_before_relaxing": {"cell_A": [[7.682, 0.0, 0.0], [0.0, 7.682, 0.0], [0.0, 0.0, 11.346]], "symbols": ["Si", "Ge", "Ge", "Si", "Si", "Si", "Ge", "Si", "Ge", "Ge", "Si", "Si", "Ge", "Ge", "Si", "Ge", "Ge", "Si", "Ge", "Si", "Ge", "Si", "Ge", "Ge", "Ge", "Ge", "Si", "Ge", "Ge", "Si", "Si", "Ge"], "positions_A": [[0.0, 0.0, 0.709], [1.92, 0.0, 2.127], [1.92, 1.92, 3.546], [0.0, 1.92, 4.964], [0.0, 0.0, 6.382], [1.92, 0.0, 7.801], [1.92, 1.92, 9.219], [0.0, 1.92, 10.637], [0.0, 3.841, 0.709], [1.92, 3.841, 2.127], [1.92, 5.762, 3.546], [0.0, 5.762, 4.964], [0.0, 3.841, 6.382], [1.92, 3.841, 7.801], [1.92, 5.762, 9.219], [0.0, 5.762, 10.637], [3.841, 0.0, 0.709], [5.762, 0.0, 2.127], [5.762, 1.92, 3.546], [3.841, 1.92, 4.964], [3.841, 0.0, 6.382], [5.762, 0.0, 7.801], [5.762, 1.92, 9.219], [3.841, 1.92, 10.637], [3.841, 3.841, 0.709], [5.762, 3.841, 2.127], [5.762, 5.762, 3.546], [3.841, 5.762, 4.964], [3.841, 3.841, 6.382], [5.762, 3.841, 7.801], [5.762, 5.762, 9.219], [3.841, 5.762, 10.637]]}, "structure_after_relaxing": {"cell_A": [[7.682, 0.0, 0.0], [0.0, 7.682, 0.0], [0.0, 0.0, 11.261]], "symbols": ["Si", "Ge", "Ge", "Si", "Si", "Si", "Ge", "Si", "Ge", "Ge", "Si", "Si", "Ge", "Ge", "Si", "Ge", "Ge", "Si", "Ge", "Si", "Ge", "Si", "Ge", "Ge", "Ge", "Ge", "Si", "Ge", "Ge", "Si", "Si", "Ge"], "positions_A": [[-0.029, 0.014, 0.704], [1.887, -0.02, 2.116], [1.914, 1.913, 3.576], [-0.008, 1.889, 4.97], [-0.001, -0.014, 6.335], [1.888, -0.023, 7.725], [1.882, 1.88, 9.151], [-0.01, 1.889, 10.579], [-0.0, 3.828, 0.676], [1.908, 3.864, 2.146], [1.884, 5.773, 3.544], [-0.007, 5.795, 4.918], [-0.03, 3.855, 6.305], [1.909, 3.861, 7.751], [1.911, 5.796, 9.122], [-0.007, 5.797, 10.524], [3.871, -0.016, 0.732], [5.795, -0.022, 2.117], [5.769, 1.88, 3.547], [3.85, 1.906, 4.947], [3.841, 0.012, 6.363], [5.793, -0.021, 7.725], [5.8, 1.914, 9.122], [3.849, 1.909, 10.552], [3.841, 3.858, 0.704], [5.774, 3.862, 2.145], [5.799, 5.797, 3.519], [3.848, 5.773, 4.888], [3.872, 3.826, 6.334], [5.775, 3.863, 7.749], [5.771, 5.77, 9.097], [3.848, 5.775, 10.494]]}}, "second_layer": {"material": "Si0.59375Ge0.40625", "cell": "one special quasirandom structure of 32 atoms", "unstrained_a_by_Vegards_law_A": 5.521, "mean_strain_in_plane_percent": -1.61, "strain_along_growth_axis_percent": 0.97, "mean_tensile_stress_in_plane_GPa": -2.6, "mean_bond_lengths_A": {"Ge–Ge": 2.417, "Si–Ge": 2.381, "Si–Si": 2.343}, "band_gap_eV": {"HSE06": 0.883, "HSE06 with spin–orbit coupling": 0.831}, "HSE06_valleys_above_conduction_edge_eV": {"Δ": [0.0, 0.0, 0.21], "X": [0.14, 0.13, 0.3], "L": [0.71, 0.7, 0.72, 0.7], "Γ": [2.03]}, "splitting_of_top_two_valence_bands_from_its_parents_under_this_strain_eV": 0.078, "small_cells_own_highest_level_above_the_valence_edge_eV": 0.005, "structure_before_relaxing": {"cell_A": [[7.682, 0.0, 0.0], [0.0, 7.682, 0.0], [0.0, 0.0, 11.212]], "symbols": ["Ge", "Si", "Si", "Si", "Ge", "Ge", "Si", "Si", "Ge", "Si", "Si", "Si", "Si", "Si", "Si", "Ge", "Ge", "Si", "Ge", "Si", "Si", "Ge", "Ge", "Ge", "Si", "Si", "Si", "Ge", "Si", "Ge", "Ge", "Si"], "positions_A": [[0.0, 0.0, 0.701], [1.92, 0.0, 2.102], [1.92, 1.92, 3.504], [0.0, 1.92, 4.905], [0.0, 0.0, 6.307], [1.92, 0.0, 7.708], [1.92, 1.92, 9.11], [0.0, 1.92, 10.511], [0.0, 3.841, 0.701], [1.92, 3.841, 2.102], [1.92, 5.762, 3.504], [0.0, 5.762, 4.905], [0.0, 3.841, 6.307], [1.92, 3.841, 7.708], [1.92, 5.762, 9.11], [0.0, 5.762, 10.511], [3.841, 0.0, 0.701], [5.762, 0.0, 2.102], [5.762, 1.92, 3.504], [3.841, 1.92, 4.905], [3.841, 0.0, 6.307], [5.762, 0.0, 7.708], [5.762, 1.92, 9.11], [3.841, 1.92, 10.511], [3.841, 3.841, 0.701], [5.762, 3.841, 2.102], [5.762, 5.762, 3.504], [3.841, 5.762, 4.905], [3.841, 3.841, 6.307], [5.762, 3.841, 7.708], [5.762, 5.762, 9.11], [3.841, 5.762, 10.511]]}, "structure_after_relaxing": {"cell_A": [[7.682, 0.0, 0.0], [0.0, 7.682, 0.0], [0.0, 0.0, 11.149]], "symbols": ["Ge", "Si", "Si", "Si", "Ge", "Ge", "Si", "Si", "Ge", "Si", "Si", "Si", "Si", "Si", "Si", "Ge", "Ge", "Si", "Ge", "Si", "Si", "Ge", "Ge", "Ge", "Si", "Si", "Si", "Ge", "Si", "Ge", "Ge", "Si"], "positions_A": [[0.014, 0.027, 0.723], [1.917, 0.003, 2.146], [1.931, 1.929, 3.489], [0.032, 1.952, 4.861], [0.014, -0.008, 6.217], [1.946, -0.0, 7.685], [1.9, 1.952, 9.054], [0.029, 1.926, 10.448], [0.01, 3.816, 0.728], [1.944, 3.839, 2.12], [1.901, 5.755, 3.468], [0.009, 5.729, 4.84], [0.038, 3.848, 6.24], [1.918, 3.84, 7.656], [1.952, 5.729, 9.048], [0.033, 5.758, 10.441], [3.827, -0.031, 0.729], [5.766, -0.02, 2.115], [5.751, 1.931, 3.496], [3.809, 1.925, 4.889], [3.826, 0.025, 6.242], [5.736, 0.004, 7.631], [5.784, 1.929, 9.075], [3.81, 1.953, 10.476], [3.83, 3.869, 0.733], [5.737, 3.861, 2.09], [5.782, 5.75, 3.474], [3.834, 5.758, 4.868], [3.805, 3.818, 6.262], [5.765, 3.837, 7.603], [5.727, 5.752, 9.068], [3.807, 5.729, 10.469]]}}, "superlattice_before_relaxing": {"cell_A": [[7.682, 0.0, 0.0], [0.0, 7.682, 0.0], [0.0, 0.0, 33.615]], "symbols": ["Si", "Ge", "Ge", "Si", "Si", "Si", "Ge", "Si", "Ge", "Ge", "Si", "Si", "Ge", "Ge", "Si", "Ge", "Ge", "Si", "Ge", "Si", "Ge", "Si", "Ge", "Ge", "Ge", "Ge", "Si", "Ge", "Ge", "Si", "Si", "Ge", "Si", "Ge", "Ge", "Si", "Ge", "Ge", "Si", "Si", "Ge", "Si", "Ge", "Si", "Ge", "Ge", "Si", "Ge", "Ge", "Si", "Si", "Si", "Ge", "Ge", "Si", "Si", "Ge", "Si", "Si", "Si", "Si", "Si", "Si", "Ge", "Ge", "Si", "Ge", "Si", "Si", "Ge", "Ge", "Ge", "Si", "Si", "Si", "Ge", "Si", "Ge", "Ge", "Si", "Ge", "Si", "Si", "Si", "Ge", "Si", "Si", "Si", "Ge", "Si", "Ge", "Si", "Si", "Si", "Si", "Ge"], "positions_A": [[7.653, 0.014, 0.704], [1.887, 7.662, 2.116], [1.914, 1.913, 3.576], [7.674, 1.889, 4.97], [7.681, 7.668, 6.335], [1.888, 7.659, 7.725], [1.882, 1.88, 9.151], [7.672, 1.889, 10.579], [7.682, 3.828, 0.676], [1.908, 3.864, 2.146], [1.884, 5.773, 3.544], [7.675, 5.795, 4.918], [7.652, 3.855, 6.305], [1.909, 3.861, 7.751], [1.911, 5.796, 9.122], [7.675, 5.797, 10.524], [3.871, 7.666, 0.732], [5.795, 7.66, 2.117], [5.769, 1.88, 3.547], [3.85, 1.906, 4.947], [3.841, 0.012, 6.363], [5.793, 7.661, 7.725], [5.8, 1.914, 9.122], [3.849, 1.909, 10.552], [3.841, 3.858, 0.704], [5.774, 3.862, 2.145], [5.799, 5.797, 3.519], [3.848, 5.773, 4.888], [3.872, 3.826, 6.334], [5.775, 3.863, 7.749], [5.771, 5.77, 9.097], [3.848, 5.775, 10.494], [7.653, 0.014, 11.965], [1.887, 7.662, 13.377], [1.914, 1.913, 14.838], [7.674, 1.889, 16.231], [7.682, 3.828, 11.937], [1.908, 3.864, 13.407], [1.884, 5.773, 14.805], [7.675, 5.795, 16.179], [3.871, 7.666, 11.993], [5.795, 7.66, 13.378], [5.769, 1.88, 14.808], [3.85, 1.906, 16.208], [3.841, 3.858, 11.965], [5.774, 3.862, 13.407], [5.799, 5.797, 14.78], [3.848, 5.773, 16.149], [0.014, 0.027, 17.615], [1.917, 0.003, 19.037], [1.931, 1.929, 20.381], [0.032, 1.952, 21.753], [0.014, 7.674, 23.109], [1.946, 7.682, 24.576], [1.9, 1.952, 25.946], [0.029, 1.926, 27.34], [0.01, 3.816, 17.62], [1.944, 3.839, 19.012], [1.901, 5.755, 20.36], [0.009, 5.729, 21.732], [0.038, 3.848, 23.132], [1.918, 3.84, 24.548], [1.952, 5.729, 25.94], [0.033, 5.758, 27.333], [3.827, 7.651, 17.621], [5.766, 7.662, 19.007], [5.751, 1.931, 20.387], [3.809, 1.925, 21.781], [3.826, 0.025, 23.134], [5.736, 0.004, 24.523], [5.784, 1.929, 25.966], [3.81, 1.953, 27.367], [3.83, 3.869, 17.625], [5.737, 3.861, 18.981], [5.782, 5.75, 20.365], [3.834, 5.758, 21.759], [3.805, 3.818, 23.153], [5.765, 3.837, 24.494], [5.727, 5.752, 25.96], [3.807, 5.729, 27.361], [0.014, 0.027, 28.764], [1.917, 0.003, 30.186], [1.931, 1.929, 31.53], [0.032, 1.952, 32.902], [0.01, 3.816, 28.769], [1.944, 3.839, 30.161], [1.901, 5.755, 31.509], [0.009, 5.729, 32.88], [3.827, 7.651, 28.77], [5.766, 7.662, 30.156], [5.751, 1.931, 31.536], [3.809, 1.925, 32.929], [3.83, 3.869, 28.774], [5.737, 3.861, 30.13], [5.782, 5.75, 31.514], [3.834, 5.758, 32.908]]}, "superlattice_after_relaxing": {"cell_A": [[7.682, 0.0, 0.0], [0.0, 7.682, 0.0], [0.0, 0.0, 33.615]], "symbols": ["Si", "Ge", "Ge", "Si", "Si", "Si", "Ge", "Si", "Ge", "Ge", "Si", "Si", "Ge", "Ge", "Si", "Ge", "Ge", "Si", "Ge", "Si", "Ge", "Si", "Ge", "Ge", "Ge", "Ge", "Si", "Ge", "Ge", "Si", "Si", "Ge", "Si", "Ge", "Ge", "Si", "Ge", "Ge", "Si", "Si", "Ge", "Si", "Ge", "Si", "Ge", "Ge", "Si", "Ge", "Ge", "Si", "Si", "Si", "Ge", "Ge", "Si", "Si", "Ge", "Si", "Si", "Si", "Si", "Si", "Si", "Ge", "Ge", "Si", "Ge", "Si", "Si", "Ge", "Ge", "Ge", "Si", "Si", "Si", "Ge", "Si", "Ge", "Ge", "Si", "Ge", "Si", "Si", "Si", "Ge", "Si", "Si", "Si", "Ge", "Si", "Ge", "Si", "Si", "Si", "Si", "Ge"], "positions_A": [[7.66, -0.003, 0.675], [1.881, 7.661, 2.112], [1.907, 1.91, 3.577], [7.674, 1.887, 4.976], [7.68, 7.665, 6.335], [1.887, 7.658, 7.724], [1.88, 1.877, 9.155], [7.671, 1.886, 10.588], [7.682, 3.842, 0.664], [1.903, 3.863, 2.147], [1.886, 5.773, 3.542], [7.672, 5.796, 4.91], [7.651, 3.858, 6.304], [1.908, 3.861, 7.753], [1.91, 5.799, 9.126], [7.674, 5.801, 10.532], [3.862, 7.693, 0.72], [5.797, 7.665, 2.096], [5.777, 1.874, 3.546], [3.851, 1.905, 4.941], [3.842, 0.013, 6.363], [5.794, 7.66, 7.725], [5.802, 1.912, 9.124], [3.85, 1.906, 10.556], [3.839, 3.828, 0.709], [5.777, 3.854, 2.143], [5.797, 5.801, 3.503], [3.851, 5.776, 4.884], [3.874, 3.826, 6.332], [5.776, 3.864, 7.752], [5.772, 5.772, 9.099], [3.849, 5.779, 10.495], [7.65, 0.015, 11.984], [1.89, 7.663, 13.392], [1.925, 1.919, 14.847], [7.676, 1.917, 16.219], [7.682, 3.828, 11.943], [1.914, 3.866, 13.408], [1.889, 5.768, 14.814], [7.682, 5.767, 16.184], [3.875, 7.664, 12.004], [5.791, 7.659, 13.404], [5.76, 1.895, 14.821], [3.85, 1.932, 16.243], [3.841, 3.861, 11.961], [5.769, 3.867, 13.407], [5.794, 5.787, 14.802], [3.842, 5.751, 16.18], [0.0, -0.005, 17.611], [1.912, 0.002, 19.028], [1.922, 1.933, 20.365], [0.037, 1.955, 21.755], [0.016, 7.671, 23.103], [1.948, 7.682, 24.574], [1.902, 1.954, 25.942], [0.033, 1.928, 27.335], [-0.003, 3.848, 17.596], [1.945, 3.839, 18.981], [1.908, 5.749, 20.345], [0.014, 5.724, 21.721], [0.04, 3.85, 23.129], [1.919, 3.84, 24.543], [1.954, 5.726, 25.937], [0.036, 5.756, 27.331], [3.843, 7.693, 17.642], [5.771, 7.66, 19.028], [5.76, 1.936, 20.391], [3.804, 1.927, 21.766], [3.823, 0.027, 23.125], [5.733, 0.004, 24.518], [5.783, 1.931, 25.965], [3.808, 1.959, 27.37], [3.846, 3.832, 17.602], [5.738, 3.863, 18.981], [5.777, 5.745, 20.372], [3.829, 5.756, 21.759], [3.802, 3.814, 23.148], [5.765, 3.837, 24.488], [5.724, 5.75, 25.96], [3.804, 5.722, 27.365], [0.019, 0.03, 28.756], [1.919, 0.005, 30.186], [1.928, 1.915, 31.553], [0.016, 1.895, 32.914], [0.015, 3.813, 28.77], [1.934, 3.837, 30.187], [1.888, 5.768, 31.523], [-0.008, 5.786, 32.899], [3.822, 7.652, 28.762], [5.764, 7.664, 30.133], [5.751, 1.918, 31.528], [3.822, 1.915, 32.929], [3.825, 3.869, 28.794], [5.747, 3.86, 30.136], [5.793, 5.765, 31.497], [3.847, 5.765, 32.875]]}, "run_times": ["r²SCAN+rVV10 relaxation of a strained layer in VASP, 2 runs (32 atoms): 846 to 1,274 s each on 16 vCPUs (Intel Xeon).", "r²SCAN and HSE06 levels of a strained layer in VASP, 2 runs (32 atoms): 1,617 to 2,419 s each on 16 vCPUs (AMD EPYC).", "r²SCAN levels of a strained layer, without and with spin–orbit coupling, in VASP, 2 runs (32 atoms): 429 to 833 s each on 16 vCPUs (AMD EPYC, Intel Xeon).", "r²SCAN relaxation of the superlattice in VASP (96 atoms): 480 s on 60 vCPUs (Intel Xeon)."]}